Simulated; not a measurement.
{"formula": "Ni2AsSe2", "space_group": "P6_3/mmc", "property": "band gap", "method": {"name": "HSE06, without phonons or spin–orbit coupling", "program": "dft", "known_error": "In our tests HSE06 closed several narrow gaps, of up to 0.3 eV, and an optical one of 0.75 eV. A zero can also be false where the real crystal has a lower symmetry."}, "notes": ["The calculation keeps the crystal's symmetry, so it could miss a gap that needs orbitals or charges to order, or atoms to pair."], "values": {"band_gap_eV": 0.0}, "structure": {"cell": {"a": 3.594, "c": 14.903}, "sites": [["Ni", "4e", 0, 0, 0.1655], ["As", "2c", "1/3", "2/3", 0.25], ["Se", "4f", "1/3", "2/3", 0.5896]], "relaxed_in": "r²SCAN+rVV10", "starting_structure": "a guess, made by putting other elements into a structure that a learned potential had relaxed, and scaling its cell"}, "ground_state": {"method": "r²SCAN+rVV10", "program": "dft", "energy_above_hull_meV_per_atom": 11, "band_gap_eV": 0.0, "magnetic_order": "none"}, "run_times": {"this_property": ["HSE06 single point with band energies (10 atoms, 128 k-points, bands at 3 k-points): 27 s on 16 vCPUs (AMD EPYC).", "HSE06 single point (10 atoms, 128 k-points): 25 s on 16 vCPUs (AMD EPYC).", "Together these used 14 vCPU-minutes."]}}